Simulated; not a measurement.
{"step": "Al(CH2CHCH2)Cl2* → AlCl2* + CH2CHCH2*", "face": "NiAl(110)", "about": "Part of a network of reactions for the thermal atomic layer deposition of NiAl on itself. The slab was cut from the crystal at rev-vdW-DF2's lattice (a = 2.881 Å), and is 6.2 Å thick, with its lowest 50% of atoms held and Al and Ni outermost. In rev-vdW-DF2 it had the lowest surface energy of 8 endings of 5 low-index faces that aren't polar, each in its smallest cell, at chemical potentials midway between those of the film's equilibria with its two neighbouring solids. In rev-vdW-DF2's tests of this slab with Cl, CO and an adatom, a finer k-mesh than the energies' moved an energy of adsorption by up to 0.02 eV (1.2%), a wider cell (where the site was the same) by 0.01 eV (1.1%), and more held layers by 0.04 eV (2.9%), where the percentages are of those energies' mean size.", "method": "Plane-wave PAW DFT in our DFT code. rev-vdW-DF2 made the structures and vibrations, from starts that learned potentials proposed, and r²SCAN+rVV10, optB88-vdW and RPBE are single points on those structures. optB88-vdW is close kin to rev-vdW-DF2, so their agreement shows little, and RPBE has no dispersion, so it binds large fragments too weakly. A star marks what is adsorbed. Each fragment is alone in its cell on a clean face, where a film that grows is crowded and rough. Energies are electronic, with no zero-point energy unless they say so. The slab is Al32Ni32, with its lowest 32 atoms held, in a cell of 0.94 nm² by 22.5 Å, with a dipole correction. Its k-mesh is 2×2 shifted for structures and 3×3 for energies, which are extrapolated from a Gaussian smearing of 0.2 eV. Each energy had a search for lower electronic states. rev-vdW-DF2's also tested for a magnet, and the other methods have spin only where it found one. Wavenumbers are with the slab held still, so by the reduced mass the stretch of a bond to one of its atoms is too low, by up to about half where that atom is much the lighter. Reactants and products are each at their lowest found, and apart, from runs that aren't among those timed here. Free molecules and solids were relaxed in rev-vdW-DF2 too, in cells and meshes of their own, and each method has one cutoff for them and the slab. Atoms count as bonded within 1.22 times the sum of their covalent radii plus 0.1 Å, and hollows of different stacking aren't told apart.", "search": "The learned potential PET-MAD began 32 scans, and refined the lowest, which it also tried at 24 other places. Another learned potential climbed from 32 copies of the lowest tops. DFT tried 4 of the lowest paths, and a lower one may exist. Moves between sites and conformers are taken to be faster than the step. One calculator jumped between all these structures, which is the likely cause of any warning on its trajectory's energy.", "known_errors": ["Against 15 barriers of small molecules on Ru, Rh, Ir and NiAl, derived from measurements (three are those of functionals that match molecular beams, one of them RPBE), the mean absolute error was 0.41 eV (46% of the mean size) in rev-vdW-DF2, 0.50 (55%) in r²SCAN+rVV10, 0.35 (39%) in optB88-vdW and 0.16 (18%) in RPBE. On average rev-vdW-DF2 put the 7 from the gas 0.56 eV (77%) too low, the 5 splittings on the surface 0.29 eV (31%) too low and the 3 recombinations 0.28 eV (22%) too high. In rev-vdW-DF2, 29 differences between them of over 0.2 eV (0.87 on average) were 58% off, and 86% had the right sign. So rev-vdW-DF2 missed our pass mark (0.2 eV and 25%, with differences under 50% off and 85% right in sign). RPBE met it. Trends between faces are barely tested. No measured case had a halogen, a precursor or a large ligand, or was on Mo or a silicide.", "In all 26 whole reactions that were checked against tabulated enthalpies (of metal halides, carbonyls and RuO₄), all four methods put the way from the gaseous precursor to the film too far uphill, by a mean 1.6 to 1.9 eV a molecule (47% to 57% of the mean size). Their spread doesn't show this error, and how it's shared among the steps is unknown.", "A random 162 steps were searched again on PET-MAD alone, about three times as hard and from another seed. In rev-vdW-DF2 its top was over 0.1 eV lower (about 14% of a typical barrier) in 24, and that much higher in 11. Only 10 of the lower ones were converged saddles that lead to the products, and those were at most 0.5 eV lower.", "As a test of the program alone, VASP made r²SCAN+rVV10 single points on the same structures for 1099 steps of smaller fragments without spin. Its barriers differed from our DFT code's by a mean 0.004 eV (0.6% of their mean size), and by at most 0.03."], "outcome": "The top is a saddle that was converged on DFT's forces, with a negative curvature along its mode. DFT relaxations from its two sides gave the structures before and after it. Those could stop at 0.05 eV/Å, so either may be a shelf and no true minimum.", "top_above_the_reactants_eV": {"rev-vdW-DF2": 0.35, "r²SCAN+rVV10": 0.24, "optB88-vdW": 0.45, "RPBE": 0.44, "range": "0.21 eV, 57% of their mean size (0.21 eV without RPBE)"}, "top_above_the_free_molecule_eV": {"rev-vdW-DF2": -1.56, "r²SCAN+rVV10": -1.84, "optB88-vdW": -1.5, "RPBE": -0.18, "range": "1.66 eV, 131% of their mean size (0.34 eV without RPBE)", "signs": "agree"}, "reaction_energy_eV": {"rev-vdW-DF2": 0.15, "r²SCAN+rVV10": 0.04, "optB88-vdW": 0.26, "RPBE": 0.16, "range": "0.22 eV, 144% of their mean size (0.22 eV without RPBE)", "signs": "agree"}, "rates": {"about": "By transition-state theory, at kT/h over the highest in free energy of the top and the two sides, with no tunnelling, diffusion or count of equivalent paths. Where two fragments meet, a constant is per site, and is to be multiplied by both coverages. The adsorbate's atoms vibrate harmonically on a rigid slab, with imaginary modes and those under 50 cm⁻¹ raised to that, which understates the entropy of what is loosely bound.", "°C": [200, 300, 400], "forward": {"rev-vdW-DF2_zero_point_change_to_the_top_eV": -0.02, "rev-vdW-DF2_prefactor_over_the_top_at_300_°C_per_s": "2.3e+12", "log10_rate_constant_per_s": {"rev-vdW-DF2": [8.8, 9.4, 9.9], "r²SCAN+rVV10": [10.1, 10.5, 10.8], "optB88-vdW": [7.8, 8.6, 9.1], "RPBE": [7.9, 8.7, 9.2], "range": [2.3, 1.9, 1.7], "range_without_RPBE": [2.3, 1.9, 1.7]}}, "backward": {"rev-vdW-DF2_zero_point_change_to_the_top_eV": 0.0, "rev-vdW-DF2_prefactor_over_the_top_at_300_°C_per_s": "1.4e+12", "log10_rate_constant_per_s": {"rev-vdW-DF2": [10.0, 10.4, 10.6], "r²SCAN+rVV10": [10.1, 10.4, 10.7], "optB88-vdW": [10.1, 10.5, 10.7], "RPBE": [9.2, 9.7, 10.1], "range": [0.9, 0.8, 0.6], "range_without_RPBE": [0.1, 0.1, 0.1]}}, "from_the_gas": {"about": "Of an ideal gas that is trapped at every collision, and then either leaves or takes this step, on 15 sites a nm².", "collisions_per_site_and_s_at_10_Pa": [6900.0, 6200.0, 5700.0], "log10_chance_per_collision": {"rev-vdW-DF2": [0.0, 0.0, 0.0], "r²SCAN+rVV10": [0.0, 0.0, 0.0], "optB88-vdW": [0.0, 0.0, 0.0], "RPBE": [-4.7, -4.9, -5.0], "range": [4.7, 4.9, 5.0], "range_without_RPBE": [0.0, 0.0, 0.0]}}}, "in_rev-vdW-DF2": {"apart": {"Al(CH2CHCH2)Cl2*": "Al to 2 Al and 1 Ni; Cl to 1 Al (×2)", "AlCl2*": "Al to 2 Al and 2 Ni; Cl to 1 Al", "CH2CHCH2*": "C to 1 Ni (×2); C to 1 Al"}, "along_the_path": {"before": {"eV_against_the_top_on_the_structures_mesh": -0.06, "parting_Al1–C7_Å": 2.19, "bonded": "Al to 2 Al and 1 Ni; C to 1 Ni (×2); C to 1 Al; Cl to 1 Al"}, "top": {"eV_against_the_top_on_the_structures_mesh": 0.0, "parting_Al1–C7_Å": 2.68, "bonded": "Al to 2 Al and 1 Ni; C to 1 Ni (×2); C to 1 Al"}, "after": {"eV_against_the_top_on_the_structures_mesh": -0.2, "parting_Al1–C7_Å": 3.84, "bonded": "Al to 2 Al and 2 Ni; C to 1 Ni (×2); C to 1 Al; Cl to 1 Al"}}, "at_the_top": {"bonds_to_the_slab_Å": {"Al1–Ni(s)": [2.27], "Al1–Al(s)": [2.84, 3.12], "C2–Ni(s)": [2.09], "C5–Ni(s)": [2.17], "C7–Al(s)": [2.15]}, "own_bonds_Å": {"C2–C5": 1.41, "C5–C7": 1.48, "Al1–Cl10": 2.18, "Al1–Cl11": 2.14}, "bader_charge_e": -0.34, "bader_charges_e": {"Al1": 2.07, "C2": -0.18, "C5": -0.12, "C7": -0.61, "Cl10": -0.81, "Cl11": -0.82}, "work_function_eV": {"clean": 4.89, "with_it": 4.98}, "d_band_centre_of_the_bonded_atoms_when_clean_eV": -1.53, "largest_move_of_a_slab_atom_Å": 0.23, "wavenumbers_cm-1": "62i 16 59 74 85 101 109 133 160 223 253 338 412 428 466 500 609 737 891 892 928 989 1053 1167 1202 1332 1381 1433 2904 2980 2982 3013 3056", "structure_Å": "Al1 0.00 0.00 2.02; C2 2.02 -4.81 2.05; H3 2.98 -4.41 2.38; H4 1.85 -5.85 2.36; C5 0.90 -3.95 2.05; H6 -0.07 -4.40 2.26; C7 0.99 -2.48 2.23; H8 2.00 -2.16 2.50; H9 0.27 -2.17 3.01; Cl10 1.87 0.63 2.96; Cl11 -1.58 -0.08 3.47; Al(s) 2.38 0.34 0.04; Al(s) 0.71 -2.01 0.15; Ni(s) -0.15 0.32 -0.22; Ni(s) 1.53 -4.49 0.04"}}, "notes": ["No barrier was sought between the gas and its adsorbed state."], "run_times": ["a search for a fragment's poses with the learned potential PET-MAD (75 atoms): 733 s on 16 vCPUs (AMD EPYC).", "a search for a step's saddles with the learned potential PET-MAD (75 atoms): 612 s on 16 vCPUs (AMD EPYC).", "rev-vdW-DF2 search for a saddle and its ends in our DFT code, with the learned potential PET-MAD choosing the steps, 2 runs (75 atoms): 259 to 744 s each on 16 vCPUs (AMD EPYC).", "rev-vdW-DF2 relaxation of a slab in our DFT code (64 atoms): 23 s on 16 vCPUs (AMD EPYC).", "rev-vdW-DF2 single point on a slab in our DFT code, with a search for lower electronic states, 3 runs (64 to 75 atoms): 11 to 225 s each on 16 vCPUs (AMD EPYC).", "r²SCAN+rVV10 single point on a slab in our DFT code, with a search for lower electronic states, 2 runs (64 to 75 atoms): 71 to 111 s each on 16 vCPUs (AMD EPYC).", "optB88-vdW single point on a slab in our DFT code, with a search for lower electronic states, 2 runs (64 to 75 atoms): 18 to 33 s each on 16 vCPUs (AMD EPYC).", "RPBE single point on a slab in our DFT code, with a search for lower electronic states, 2 runs (64 to 75 atoms): 17 to 38 s each on 16 vCPUs (AMD EPYC).", "searches for saddles and their ends with a learned potential, and not DFT (75 atoms): 42 s on one shared H100.", "rev-vdW-DF2 force constants of an adsorbate by finite differences in our DFT code, 2 runs (75 atoms): 339 to 394 s each on 16 vCPUs (AMD EPYC)."]}